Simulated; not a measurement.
{"formula": "Rh2MnSb", "space_group": "Fm-3m", "property": "relaxed structure and formation energy", "method": {"name": "r²SCAN", "program": "dft", "known_error": "On magnetic metals in our tests, it missed measured formation enthalpies by 0.08 eV per atom and volumes by 2% on average. Its competing phases and elements may have used any of our builds. Put on one zero, their energies agreed within 0.13 meV per atom in nine of ten, but about one magnetic run in fifty ended in another state."}, "notes": ["A learned potential took the relaxation's first steps, and DFT finished it. No distortion of lower symmetry was looked for, except any that an order of spins or orbitals brings, so the crystal may be unstable against one.", "The values with spin–orbit coupling rest on a further run, with no atom moved and the spins started along c. All the others leave it out.", "The hull is built from a list of measured and predicted phases of these elements, in the same method. Most of those were relaxed by a learned potential and then loosely by DFT, which in a few left the potential's cell as it was.", "In our tests the cohesive energies of 22 transition metals missed by 0.4 eV per atom on average, and a compound carries its elements' errors in proportion.", "The states at the Fermi level are averaged over about 0.1 eV.", "r²SCAN can give a metal moments that are too large, or that the real one lacks, and can choose the wrong order."], "structure": {"cell": {"a": 6.281}, "sites": [["Rh", "8c", 0.25, 0.25, 0.25], ["Mn", "4a", 0, 0, 0], ["Sb", "4b", 0.5, 0.5, 0.5]], "relaxed_in": "r²SCAN", "before_relaxation": {"source": "a calculated one from the Alexandria database", "space_group": "Fm-3m", "cell": {"a": 6.309}, "sites": [["Rh", "8c", 0.25, 0.25, 0.25], ["Mn", "4a", 0, 0, 0], ["Sb", "4b", 0.5, 0.5, 0.5]]}}, "values": {"formation_energy_eV_per_atom": -0.467, "energy_above_hull_meV_per_atom": 61, "cohesive_energy_eV_per_atom": 4.63, "band_gap_eV": 0.0, "states_at_fermi_level_per_eV_per_atom": 0.61, "unenhanced_sommerfeld_coefficient_mJ_per_K2_per_mol_of_atoms": 1.43, "density_g_per_cm3": 10.25, "volume_Å3_per_atom": 15.49, "magnetic_order": "ferromagnetic", "kind_of_order_is_decided_in_this_method": true, "net_moment_μB_per_formula_unit": 5.52, "formation_energy_with_spin_orbit_eV_per_atom": -0.46, "band_gap_with_spin_orbit_eV": 0.0, "states_at_fermi_level_with_spin_orbit_per_eV_per_atom": 0.56, "dimensions_of_bonding": 3, "is_polar": false, "nearest_neighbours_Å": {"Rh–Mn": 2.72, "Rh–Sb": 2.72}, "neighbours": {"Rh": "4 Mn at 2.72 Å, 4 Sb at 2.72 Å and 6 Rh at 3.14 Å", "Mn": "8 Rh at 2.72 Å and 6 Sb at 3.14 Å", "Sb": "8 Rh at 2.72 Å and 6 Mn at 3.14 Å"}, "lowest_mixture_of_other_formulas": [{"formula": "Mn3Rh4Sb", "space_group": "I4/mmm", "share_of_atoms": 0.667, "formation_energy_eV_per_atom": -0.53, "structure_is_by_analogy": true}, {"formula": "RhSb", "space_group": "Pnma", "share_of_atoms": 0.333, "formation_energy_eV_per_atom": -0.524, "structure_is_from": "the Materials Project"}], "energy_above_that_mixture_meV_per_atom": 61}, "notes_on_the_results": {"notes": ["The formation energy is relative to fcc Rh, antiferromagnetic δ-Mn (lower in r²SCAN than its usual form) and rhombohedral Sb.", "Another structure of this formula, one from Alexandria in space group I4/mmm, lies 32 meV per atom below the crystal. That structure has a formation energy of −0.499 eV per atom and 15.3 Å³ per atom, and is listed with 4 atoms in its primitive cell. On its own mesh of k-points, that structure's gap is zero in r²SCAN (a full calculation may find another magnetic order, and a gap that differs by about 1 eV).", "The relaxed crystal is itself among the listed phases, one built by analogy with a form of Co₂MnSb."]}, "run_times": {"relaxation_and_ground_state": ["The learned potential PET-OMat, first guess at the structure, which DFT may not use (4 atoms): 14 s on 4 vCPUs (AMD EPYC).", "r²SCAN single point, 6 runs (spin-polarised): from 6 s (4 atoms, 5×5×5 k-mesh) to 31 s (8 atoms, 512 k-points, light settings) on 4 vCPUs (Intel Xeon), summing to 72 s.", "r²SCAN single point, 4 runs (spin-polarised): from 9 s (8 atoms, 864 k-points) to 32 s (16 atoms, 432 k-points) on 16 vCPUs (Intel Xeon), summing to 86 s.", "r²SCAN relaxation (4 atoms, 9×9×9 k-mesh, spin-polarised, 4 steps): 14 s on 4 vCPUs (Intel Xeon).", "r²SCAN relaxation, 3 runs (spin-polarised): from 9 s (4 atoms, 15×15×15 k-mesh, 4 steps) to 41 s (16 atoms, 169 k-points, 7 steps) on 16 vCPUs (Intel Xeon), summing to 73 s.", "r²SCAN single point with band energies (4 atoms, 15×15×15 k-mesh, bands at 132 k-points, spin-polarised): 23 s on 4 vCPUs (Intel Xeon).", "r²SCAN single point with density of states (4 atoms, 13×13×13 k-mesh, spin-polarised): 19 s on 4 vCPUs (Intel Xeon).", "r²SCAN+SOC single point with density of states (4 atoms, 13×13×13 k-mesh): 13 s on 16 vCPUs (AMD EPYC).", "Together these used 55 vCPU-minutes."]}}